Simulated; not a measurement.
{"formula": "K2Au2UTe4", "space_group": "C2/m", "property": "magnetic ordering temperature, exchange couplings and magnons", "method": {"name": "r²SCAN+rVV10 fit to collinear orders' energies, with a classical Monte Carlo", "program": "The DFT code and UppASD 6.0.2", "known_error": "Our tests had too few crystals with such spins to give its error."}, "notes": ["The couplings are from the energies of collinear orders, with the relaxed crystal held. 14 runs were made, in cells of up to 36 atoms. The k-meshes have 24 to 48 points.", "The Curie–Weiss temperature is much rougher than an ordering temperature, and can have the wrong sign where couplings compete.", "With the same couplings, quantum spins S would have mean-field and Curie–Weiss temperatures (S + 1)/S times as large as these classical ones.", "The remaining notes are on the crystal's structure and ground state.", "A partly filled 5f shell has several states in r²SCAN, and a calculation can end in one that is up to 0.1 eV per atom above the lowest, with another gap and another ranking of the magnetic orders.", "The ground state's moments on uranium are the spins alone, without the orbital moments that spin–orbit coupling brings. The real moments on uranium, and their order, may be quite different, or they may vanish.", "The ground state's band edges weren't searched for again with spin–orbit coupling, so its gap with that may be too wide. The ground state's two gaps alone don't show whether spin–orbit coupling has inverted the bands.", "Without spin–orbit coupling, a narrow gap in r²SCAN+rVV10 of a compound of Sb, Te, Hg or Tl can be too wide as well as too narrow.", "r²SCAN+rVV10 can choose the wrong magnetic order, or give one to a crystal that really has none."], "caution": "Some of these results are doubtful; see the notes after them.", "values": {"neel_temperature_K": null}, "structure": {"cell": {"a": 15.878, "b": 4.432, "c": 8.414, "beta": 110.15}, "sites": [["K", "4i", 0.1326, 0, 0.5794], ["Au", "4i", 0.3214, 0, 0.0062], ["U", "2a", 0, 0, 0], ["Te", "4i", 0.2002, 0, 0.207], ["Te", "4i", 0.4888, 0, 0.2503]], "relaxed_in": "r²SCAN+rVV10", "starting_structure": "a calculated one from the Alexandria database"}, "ground_state": {"method": "r²SCAN+rVV10", "program": "dft", "energy_above_hull_meV_per_atom": 25, "magnetic_order": "antiferromagnetic"}, "notes_on_the_results": {"notes": ["Those differ slightly, which adds to the error of any difference between the runs, and can by itself fail a check.", "The fit is too poor for any of the figures below to be given as a value. Such a misfit comes from couplings of more than two spins, from orbitals that are filled differently in different orders, or from longer couplings than could be fitted.", "They are fitted to E = −Σ J e·e over pairs of unit vectors, so a positive J favours parallel spins. There are 4 couplings, out to 8.9 Å, which take in those of longer bonds. Of the couplings, 3 are too small to tell from none, and taken as none. The fit misses the energies by 9.3 meV per spin, where those energies span 38 meV per spin. The spins are U 2.0 μB, by the orders' net moments. Spin–orbit coupling is left out, and the functional describes the f moments of U badly, so what follows may be far from the truth.", "The chief couplings in meV, each with the first atom's number of such neighbours and how their spins lie: U–U +5.46 (2 at 8.41 Å, opposed).", "All of one atom's couplings add up to: U −10.9 meV. In such a sum each counts as positive where it favours this order. In the model, parallel spins lie 11 meV per spin below this order, with the structure held.", "Cooled in UppASD, the model ends in a spiral or canted state, 11 meV per spin below this order. In that state the U–U pairs at 8.41 Å that are opposed in this order have a mean cosine of +1.00. The gain is under twice what the fit misses its own energies by, so it doesn't show which state is really lower.", "In a classical Monte Carlo (UppASD) it is disordered even at a twenty-fifth of the 42 K of mean field, so no ordering temperature or magnons are given. Its couplings of over a twentieth of the strongest join the spins only into chains. The Curie–Weiss temperature is +42 K for these classical spins."]}, "run_times": {"this_property": ["r²SCAN+rVV10 single point, 2 runs (18 atoms, spin-polarised): 66 s (48 k-points) and 7.5 min (40 k-points) on 16 vCPUs (AMD EPYC).", "r²SCAN+rVV10 single point, 12 runs (spin-polarised): from 14 s (18 atoms, 40 k-points) to 1.7 min (36 atoms, 24 k-points) on 16 vCPUs, summing to 7.8 min.", "UppASD, classical Heisenberg Monte Carlo temperature scan with the model's ground state (2 spins and 2 couplings per cell, supercells of some thousands of spins): 14 s on 16 vCPUs (AMD EPYC).", "Together these used 4.4 vCPU-hours."]}}